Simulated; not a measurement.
{"formula": "C7H8CuIN2O", "space_group": "P-1", "property": "surface energy and band edges", "of": {"face": "(0 0 1)", "termination": "H, with H (out of CH) at 0.69 Å, half a plane of C at 1.05 Å, C (out of CH) at 1.43 Å, 2 H at 1.75 Å, C at 2.01 Å and H at 2.45 Å beneath it as cut"}, "method": {"name": "r²SCAN+rVV10 on a slab, with HSE06 for the band edges that are marked so", "program": "dft", "known_error": "In our tests on ten faces, ionisation energies were on average 0.4 eV off in HSE06 and 0.8 in r²SCAN, and up to 1.1 and 1.7 too low (MgO), and seven faces' affinities 0.3 and 0.4 eV off on average, and up to 0.9 and 1.2; the surface energy is untested."}, "notes": ["Layers, chains or molecules can stay where the learned potential left them, with forces under the limit, so the outer atoms' moves are unsure.", "The cut isn't flat, but goes round some atoms.", "The cut breaks no bond between nearest neighbours.", "The slab is bare and stoichiometric. A learned potential (PET-OMat) chose its cut and starting positions, from which r²SCAN+rVV10 relaxed it, with its middle held. A reconstruction may have been missed.", "The values leave out spin–orbit coupling.", "The remaining notes are on the crystal's structure and ground state.", "r²SCAN binds monovalent Cu in halides too weakly against divalent Cu and the metal, by 0.3 to 0.5 eV for each Cu atom in our tests against measurement. So it makes the real CuCl, CuBr and CuI unstable, and halides with less Cu too stable.", "r²SCAN+rVV10 puts Cu's and Ag's filled d levels too high, so such a compound's gap is typically 0.6 to 1.1 eV too narrow, and can close."], "structure": {"cell": {"a": 7.392, "b": 7.89, "c": 8.77, "alpha": 111.71, "beta": 99.87, "gamma": 107.61}, "sites": [["N", "2i", 0.1653, 0.133, 0.4091], ["N", "2i", 0.2528, 0.6338, 0.706], ["H", "2i", 0.0388, 0.7447, 0.1802], ["H", "2i", 0.104, 0.6895, 0.52], ["H", "2i", 0.205, 0.2725, 0.9099], ["H", "2i", 0.1276, 0.2538, 0.6997], ["H", "2i", 0.1907, 0.0747, 0.0474], ["H", "2i", 0.3607, 0.881, 0.1373], ["H", "2i", 0.3907, 0.1286, 0.5404], ["H", "2i", 0.396, 0.6018, 0.9113], ["Cu", "2i", 0.3073, 0.4264, 0.5296], ["C", "2i", 0.0034, 0.9829, 0.7138], ["C", "2i", 0.0784, 0.2034, 0.7922], ["C", "2i", 0.1209, 0.8868, 0.7748], ["C", "2i", 0.1529, 0.7315, 0.6574], ["C", "2i", 0.2031, 0.9479, 0.9514], ["C", "2i", 0.2991, 0.842, 0.0017], ["C", "2i", 0.3191, 0.6858, 0.8763], ["O", "2i", 0.2599, 0.0246, 0.4586], ["I", "2i", 0.3392, 0.5466, 0.2857]], "relaxed_in": "r²SCAN+rVV10", "starting_structure": "a measured one from the Crystallography Open Database", "slab": {"atoms": 120, "thickness_A": 23.2, "surface_cell": {"a": 7.39, "b": 7.89, "gamma": 107.6}}}, "values": {"surface_energy_J_per_m2": 0.14, "ionisation_energy_eV": 3.84, "electron_affinity_eV": 2.13, "ionisation_energy_hse06_eV": 4.57, "electron_affinity_hse06_eV": 1.77, "gap_at_face_eV": 1.71, "tensile_surface_stress_averaged_over_directions_N_per_m": 0.1, "outer_atoms_move_out_from_slab_middle_A": {"H": -0.04}}, "ground_state": {"method": "r²SCAN+rVV10", "program": "dft", "energy_above_hull_meV_per_atom": 277, "magnetic_order": "none"}, "run_times": {"this_property": ["The learned potential PET-OMat, first guess at the structure, which DFT may not use (40 atoms): 17 s on 4 vCPUs (AMD EPYC).", "The learned potential PET-OMat, screening and relaxations of candidate slabs, 4 runs: from 2.2 min (at most 128 atoms, 1 face) to 17 min (at most 128 atoms, 13 faces) on 16 vCPUs, summing to 32 min.", "r²SCAN+rVV10 relaxation in a fixed cell, 6 runs (cell with vacuum): from 38 s (80 atoms, 6 k-points, 9 steps) to 87 s (120 atoms, 9 k-points, 12 steps) on 16 vCPUs (AMD EPYC), summing to 6.0 min.", "r²SCAN+rVV10 single point, 12 runs: from 6 s (40 atoms, 36 k-points) to 39 s (120 atoms, 9 k-points, cell with vacuum) on 16 vCPUs (AMD EPYC), summing to 3.9 min.", "r²SCAN+rVV10 single point with band energies, 5 runs: from 9 s (40 atoms, 18 k-points, bands at 1 k-point) to 68 s (120 atoms, 9 k-points, bands at 20 k-points, cell with vacuum) on 16 vCPUs (AMD EPYC), summing to 3.5 min.", "HSE06 single point with band energies (40 atoms, 3×3×3 k-mesh, bands at 2 k-points): 26 s on 32 vCPUs (AMD EPYC).", "HSE06 single point, 3 runs (80 atoms, 4 k-points, cell with vacuum): 65 to 77 s each on 16 vCPUs (AMD EPYC), summing to 3.5 min.", "Together these used 13 vCPU-hours.", "These runs were for 3 cuts of its faces together."]}}